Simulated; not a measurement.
{"formula": "Rb2Pu(BO3)2", "space_group": "R-3m", "property": "magnetic ground state among collinear orders", "method": {"name": "r²SCAN+U (U = 1 eV on Pu)", "program": "dft", "known_error": "Our tests don't give its error for the magnetic order of a compound of Np or Pu, and it can choose the wrong order, or give one to a crystal that really has none."}, "notes": ["The moments are spins alone, and a site's is that within a sphere whose radius is about 0.4 of its atom's shortest bond.", "The values with spin–orbit coupling rest on a further run, with no atom moved and the spins started along c. All the others leave it out. A small change in an actinide's spin doesn't show that the coupling matters little.", "The moments on plutonium are the spins alone, without the orbital moment, which opposes the spin and is usually as large or larger. The real moments on plutonium, and their order, may be quite different, or they may vanish."], "caution": "Some of these results are doubtful; see the notes after them.", "values": {"magnetic_order": "ferromagnetic", "kind_of_order_is_decided_in_this_method": false, "net_moment_μB_per_formula_unit": 4.0, "magnetisation_T": 0.28, "site_moments_μB": {"Pu": 3.58}, "with_spin_orbit": {"sizes_of_spin_moments_μB": {"Pu": 3.42}, "net_spin_moment_μB_per_formula_unit": 3.86}, "without_it_on_the_same_k_points": {"sizes_of_spin_moments_μB": {"Pu": 3.58}, "net_spin_moment_μB_per_formula_unit": 4.0}, "list_of_orders": [{"order": "parallel spins", "energy_meV_per_magnetic_atom": 0}, {"order": "spins opposed in none of the Pu–Pu pairs at 5.51 Å, none at 5.53 Å and all at 7.01 Å", "energy_meV_per_magnetic_atom": 0.1}, {"order": "spins opposed in all of the Pu–Pu pairs at 5.51 Å, half at 5.53 Å and 1/3 at 7.01 Å", "energy_meV_per_magnetic_atom": 0.2}, {"order": "spins opposed in all of the Pu–Pu pairs at 5.51 Å, half at 5.53 Å and 2/3 at 7.01 Å", "energy_meV_per_magnetic_atom": 0.3}]}, "structure": {"cell": {"a": 5.525, "c": 18.713}, "sites": [["Rb", "6c", 0, 0, 0.2094], ["Pu", "3a", 0, 0, 0], ["B", "6c", 0, 0, 0.403], ["O", "18h", 0.1442, 0.8558, 0.5963]], "relaxed_in": "r²SCAN+U (U = 1 eV on Pu)", "starting_structure": "a calculated one from the Alexandria database"}, "ground_state": {"method": "r²SCAN+U", "program": "dft", "energy_above_hull_meV_per_atom": 26}, "notes_on_the_results": {"notes": ["By their coarse meshes of k-points, the list's energies can be several meV off.", "The magnetic order is undecided, since the lowest states are too close to rank with confidence. One of them has opposed spins and no net moment, and the values are for another.", "This is the lowest state found from seven collinear starts. The list's distances and energies, per Pu, are from rougher runs with fewer k-points, on the structure relaxed from parallel spins. With the full k-points, and relaxed only where that promised a gain, the best other state lies within 0.1 meV per Pu of it. In the rougher runs, an opposed order at +1.4 meV per Pu has a gap in r²SCAN+U that is 0.35 eV wider than parallel spins'. The list leaves out further states, from +1.3 up.", "An order of the f orbitals strains the crystal by up to 0.3% and shifts atoms by up to 0.02 Å, which is averaged out in the structure that is given.", "The electrons with a U may settle in several states, and this is the lowest that a search found in this cell. The orbitals with a U have less symmetry than the starting structure, and the atoms were free to follow. A run that starts from free atoms' orbitals, with high parallel spins, ends instead in another insulating state. That lies 14 meV per atom above the lowest state that a search of the orbitals finds, with both on a starting guess that a learned potential had relaxed and DFT hadn't."]}}